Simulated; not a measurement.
{"formula": "Y2TiPt4Ge3", "space_group": "P-4m2", "property": "plasma frequency and Fermi velocity", "method": {"name": "r²SCAN", "program": "The DFT code and BoltzTraP2 26.3.1", "known_error": "In our tests on 28 metals, its plasma frequencies missed the measured ones by 13% in the median and were mostly too high, most of all in the magnets Fe and FeSn, at 1.7 and 2.6 times the measured."}, "notes": ["BoltzTraP2 interpolated the bands from 126 irreducible k-points. The sums over the Fermi surface are at 300 K, without spin–orbit coupling. The plasma frequency is Drude's, unscreened. All electrons are taken to have one mean free path λ, which isn't calculated. Correlations that make electrons heavier are left out.", "These are the figures of the magnetic order that is given, and can change much with that order."], "caution": "The crystal's structure or ground state is in some doubt; see the notes after the results.", "values": {"plasma_frequency_eV": 2.38, "rms_fermi_velocity_1e5_m_per_s": 2.28, "resistivity_times_mean_free_path_1e-16_ohm_m2": 23.0, "lowest_plasma_frequency_eV": 2.23, "highest_plasma_frequency_eV": 2.45, "resistivity_times_mean_free_path_along_best_axis_1e-16_ohm_m2": 21.5, "resistivity_times_mean_free_path_along_worst_axis_1e-16_ohm_m2": 26.8, "spin_polarisation_of_current_percent": 5}, "structure": {"cell": {"a": 4.098, "c": 10.95}, "sites": [["Y", "2g", 0, 0.5, 0.2643], ["Ti", "1a", 0, 0, 0], ["Pt", "1c", 0.5, 0.5, 0.5], ["Pt", "1d", 0, 0, 0.5], ["Pt", "2g", 0, 0.5, 0.8599], ["Ge", "1b", 0.5, 0.5, 0], ["Ge", "2g", 0, 0.5, 0.6391]], "relaxed_in": "r²SCAN", "starting_structure": "a calculated one from the Alexandria database"}, "ground_state": {"method": "r²SCAN", "program": "dft", "energy_above_hull_meV_per_atom": 88, "magnetic_order": "ferromagnetic", "kind_of_order_is_decided_in_this_method": false}, "notes_on_the_results": {"notes": ["The plasma frequency is 2.45 eV in the ab plane and 2.23 along c, with a root mean square of 2.38.", "The resistivity times λ is 21.5 × 10⁻¹⁶ Ω m² in the ab plane and 26.8 along c, with a harmonic mean of 23.0.", "The mean plasma frequency is 1.72 eV for the majority spin and 1.64 eV for the minority spin, which add in squares. In these sums the two spins have 0.29 and 0.48 states per eV and atom, with root-mean-square velocities of 2.68 and 2.00 × 10⁵ m/s. With one relaxation time, the current's spin polarisation is 5%, in favour of the majority spin.", "The remaining notes are on the crystal's structure and ground state.", "The magnetic order is undecided, since the lowest states are too close to rank with confidence. DFT often gives a metal weak moments that the real one lacks, so this one's may not be real.", "Spin–orbit coupling takes the ground state's largest spin moment from 0.30 to 0.16 μB."]}, "run_times": {"this_property": ["r²SCAN single point with band energies, 3 runs (10 atoms, 576 k-points, spin-polarised): from 24 s (bands at 50 k-points) to 53 s (bands at 320 k-points) on 16 vCPUs (AMD EPYC), summing to 1.9 min.", "BoltzTraP2, band interpolation and Boltzmann transport, 2 runs (10 atoms): 5 s (14 bands, 50 irreducible k-points) and 5 s (15 bands, 126 irreducible k-points) on 4 vCPUs (AMD EPYC).", "Together these used 30 vCPU-minutes."]}}